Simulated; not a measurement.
{"formula": "BaLu2CoO5", "space_group": "Pnma", "property": "refractive index and optical absorption", "method": {"name": "r²SCAN+U by independent particles, moved to HSE06's gap, without excitons, local fields, phonons or spin–orbit coupling", "program": "dft", "known_error": "We have no test on magnets, and in our tests on 54 other crystals with direct gaps over 1.2 eV, it missed the refractive index measured below the gap by 3% on average."}, "notes": ["In a magnet one shift for all transitions is crude, and those within an ion's own shell, which colour many such crystals, are missing.", "r²SCAN puts lutetium's filled 4f level too high, so it may form the valence top here or mix into it, where a real crystal's doesn't.", "The onsets share the error of HSE06's gap. In our tests on 44 magnetic insulators of 3d metals, HSE06 missed the measured gap, mostly an edge of absorption, by 0.7 eV on average, and was usually too wide.", "The remaining notes are on the crystal's structure and ground state.", "In our tests on oxides, the gap in r²SCAN with a U missed measured ones by 0.5 eV on average, and was about as often too wide as too narrow.", "r²SCAN+U can choose the wrong magnetic order, or give one to a crystal that really has none."], "caution": "Some of these results are doubtful; see the notes after them.", "values": {"refractive_index_at_long_wavelengths": 2.04, "electronic_permittivity": 4.18, "refractive_index_at_589_nm": 2.08, "refractive_index_at_589_nm_by_polarisation": {"along a": 2.1, "along b": 2.06, "along c": 2.09}, "birefringence_at_long_wavelengths": 0.032, "birefringence_at_589_nm": 0.036, "abbe_number": 36, "onset_of_direct_absorption_at_1_per_μm_eV": 4.05, "onset_above_band_gap_eV": 0.12, "onset_of_direct_absorption_at_10_per_μm_eV": 5.22, "direct_absorption_at_589_nm_per_μm": 0, "efficiency_of_an_ideal_solar_cell_0.5_μm_thick_by_direct_absorption_percent": 0.0}, "structure": {"cell": {"a": 12.117, "b": 5.647, "c": 6.972}, "sites": [["Ba", "4c", 0.0999, 0.25, 0.0801], ["Lu", "4c", 0.2081, 0.25, 0.6217], ["Lu", "4c", 0.4257, 0.25, 0.9021], ["Co", "4c", 0.347, 0.25, 0.3073], ["O", "4c", 0.3968, 0.25, 0.5801], ["O", "8d", 0.0654, 0.5013, 0.6652], ["O", "8d", 0.2248, 0.5005, 0.3643]], "relaxed_in": "r²SCAN+U (U = 2.3 eV on Co)", "starting_structure": "a calculated one from the Materials Project"}, "ground_state": {"method": "r²SCAN+U", "program": "dft", "energy_above_hull_meV_per_atom": 1, "magnetic_order": "antiferromagnetic"}, "notes_on_the_results": {"notes": ["Every transition is moved up by 1.01 eV, which makes the least direct gap 3.92 eV, as in HSE06. That is also its band gap.", "The transition across r²SCAN+U's least direct gap is forbidden or nearly so: its Kane energy 2|p|²/m is under 0.01 eV. The first transition at that point whose mean Kane energy is 1 eV or more lies 1.92 eV higher.", "Some polarisation reaches 1 per μm at 4.00 eV, and at 4.20 eV all of them do, a spread of 0.19 eV. By axis, it is first reached at 4.00 eV along a, 4.08 eV along b and 4.19 eV along c.", "Up to 11 eV, the mean ε₂, smoothed by 0.1 eV, has peaks of 0.43 at 4.3 eV and 5.5 at 9.9 eV.", "The order of its spins splits polarisations that the given structure makes alike, so the spread of the onsets is unsure, and the birefringence may owe something to that order.", "The remaining notes are on the crystal's structure and ground state.", "Learned potentials relaxed some other structures of this formula and put them higher, and DFT didn't calculate them, so one may still be lower."]}, "run_times": {"this_property": ["HSE06 single point with band energies (72 atoms, 4 k-points, bands at 1 k-point, spin-polarised): 1.7 min on 32 vCPUs (AMD EPYC).", "r²SCAN+U single point with independent-particle optics (72 atoms, 48 k-points, 24-point k-mesh for the optics, 795 bands, k·p interpolation between the k-points, spin-polarised): 9.5 min on 16 vCPUs (AMD EPYC).", "r²SCAN+U single point with independent-particle optics (72 atoms, 48 k-points, 1 k-point for the optics, 270 empty bands, spin-polarised): 13 min on 16 vCPUs (AMD EPYC).", "Together these used 6.8 vCPU-hours."]}}